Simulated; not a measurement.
{"formula": "Ba2SrWO6", "space_group": "Fm-3m", "property": "elastic stiffness", "method": {"name": "r²SCAN, from the stresses under strains of about 1% with the atoms relaxed, at 0 K", "program": "dft", "known_error": "In our tests of r²SCAN on semiconductors and insulators without moments, the bulk modulus was typically 6% from the measured one (167 crystals), and the shear modulus 4%, mostly too high (57)."}, "notes": ["The constants are the independent ones, in Voigt's notation.", "The first three moduli are a polycrystal's, as Hill's means of Reuss's and Voigt's bounds, and they give the sound speeds and the Debye temperature. The hydrostatic bulk modulus is a single crystal's, in the limit of zero pressure. The minimum conductivity is Cahill's estimate of what vibrations alone would carry in the same solid fully disordered, at high temperature, and isn't the crystal's.", "An elastically stable crystal can still have unstable vibrations.", "The values leave out spin–orbit coupling.", "The remaining notes are on the crystal's structure and ground state.", "In a wide-gap oxide of Ti, V, Nb, Ta, Mo or W, the gap in r²SCAN is typically 0 to 15% below the measured edge of absorption, by our tests."], "caution": "Some of these results are doubtful; see the notes after them.", "structure": {"cell": {"a": 8.611}, "sites": [["Ba", "8c", 0.25, 0.25, 0.25], ["Sr", "4a", 0, 0, 0], ["W", "4b", 0.5, 0.5, 0.5], ["O", "24e", 0.2769, 0, 0]], "relaxed_in": "r²SCAN", "starting_structure": "a calculated one from the Materials Project"}, "values": {"bulk_modulus_GPa": 116, "shear_modulus_GPa": 45.8, "young_modulus_GPa": 121, "poisson_ratio": 0.33, "elastically_stable": true, "elastic_constants_GPa": {"C11": 244, "C12": 51.8, "C44": 26.5}, "density_g_per_cm3": 6.68, "hydrostatic_bulk_modulus_GPa": 116, "bulk_modulus_bounds_GPa": [116, 116], "shear_modulus_bounds_GPa": [37.4, 54.3], "universal_anisotropy_index": 2.3, "bulk_over_shear_modulus": 2.53, "young_moduli_along_x_y_z_GPa": [226, 226, 226], "linear_compressibilities_along_x_y_z_per_TPa": [2.88, 2.88, 2.88], "longitudinal_sound_speed_km_per_s": 5.15, "transverse_sound_speed_km_per_s": 2.62, "mean_sound_speed_km_per_s": 2.94, "debye_temperature_K": 347, "minimum_lattice_thermal_conductivity_W_per_m_K": 0.91}, "ground_state": {"method": "r²SCAN", "program": "dft", "energy_above_hull_meV_per_atom": 23, "magnetic_order": "none"}, "notes_on_the_results": {"notes": ["The crystal is so anisotropic that its polycrystal's shear modulus, and what follows from that, is only a rough guide.", "The remaining notes are on the crystal's structure and ground state.", "The crystal lies 23 meV per atom above another structure of this formula, one from the Materials Project in space group C2/m."]}, "run_times": {"this_property": ["r²SCAN relaxation in a fixed cell for the elastic constants, 3 runs (10 atoms, 5×5×5 k-mesh): from 9 s (1 step) to 25 s (4 steps) on 4 vCPUs (Intel Xeon), summing to 52 s."]}}